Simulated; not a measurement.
{"formula": "La8Al2Ge", "space_group": "C2/m", "property": "optical response and colour of a metal", "method": {"name": "r²SCAN", "program": "dft", "known_error": "In our tests on 21 metals, its reflectance near 633 nm missed the measured one by 4 percentage points in the median, but by 19 to 28 in copper, TiN and AuAl₂, and in an earlier test by 38 in VN."}, "notes": ["The spectrum is that of independent particles, without local fields or spin–orbit coupling. The free electrons' damping isn't calculated, but taken as 0.1 eV. The transitions between bands are smeared by 0.1 eV, and their lifetimes, which would smooth peaks and dips, are left out.", "A reflectance is a flat surface's at normal incidence, and the colour is that of its mirror reflection in daylight. They and ε are means over polarisations. The film is free-standing and has that mean ε, and the sunlight is AM1.5G. The sphere is far smaller than the wavelength, and a value for a range is a mean over photon energy.", "r²SCAN misplaces the f levels of La, so the transitions from or to them are unreliable.", "The lowest plasmon is taken as the first energy at which ε₁ rises through zero with an ε₂ under 2, or under 5 if that zero is sharp. The strongest peak of energy loss can lie far higher. Over 8 eV ε₁ often grazes zero, so the plasmon can be many eV wide, and another zero could have counted. Its energy hasn't been tested against measurement."], "values": {"unscreened_plasma_energy_of_free_electrons_eV": 2.18, "least_unscreened_plasma_energy_over_polarisations_eV": 1.81, "polarisation_of_plasmon_and_onset": "in the direction in which the crystal conducts best", "lowest_plasmon_eV": 11.59, "interband_onset_eV": null, "reflectance_percent": {"450 nm": 61, "550 nm": 63, "633 nm": 63, "650 nm": 63}, "permittivity_at_633_nm": {"ε1": -6.8, "ε2": 25}, "interband_ε2": {"0.5 eV": 86, "0.75 eV": 55, "1 eV": 44, "1.25 eV": 35, "1.5 eV": 32, "2 eV": 24, "3 eV": 12, "5 eV": 5.1}, "plasmonic_quality_−ε1/ε2_at_633_nm": 0.27, "colour_CIELAB": {"L*": 83, "a*": 0, "b*": 1, "C*": 1}, "sunlight_absorbed_by_an_opaque_piece_percent": 36, "daylight_through_a_10_nm_film_percent": 20, "width_of_hyperbolic_range_eV": 0.0, "absorption_of_a_small_sphere_in_water_um2_per_um3": {"400 to 700 nm": 15, "700 to 1350 nm": 4.2}, "mean_interband_ε2_from_800_to_2500_nm": 47}, "structure": {"cell": {"a": 19.15, "b": 5.382, "c": 6.987, "beta": 107.4}, "sites": [["La", "4i", 0.0896, 0, 0.4567], ["La", "4i", 0.1555, 0, 0.9682], ["La", "4i", 0.2837, 0, 0.7143], ["La", "4i", 0.5006, 0, 0.2343], ["Al", "4i", 0.3288, 0, 0.2826], ["Ge", "2a", 0, 0, 0]], "relaxed_in": "r²SCAN", "starting_structure": "a calculated one from the Alexandria database"}, "ground_state": {"method": "r²SCAN", "program": "dft", "energy_above_hull_meV_per_atom": 60, "magnetic_order": "none"}, "notes_on_the_results": {"notes": ["The free electrons' plasma energy is 2.18 eV (2.6 at 18° from a, 2.0 at 35° from c and 1.8 along b). The plasmon is given for light polarised in the direction in which the crystal conducts best. With the transitions between bands, the lowest plasmon lies at 11.59 eV, where that polarisation's ε₁ rises through zero and ε₂, with the free electrons' part, is 0.52.", "For light polarised in the direction in which the crystal conducts best, the ε₂ of the transitions between bands is already over 1 at 0.3 eV, the lowest energy that is looked at, so no onset is given. A clear window, in which it stays under 1 just above the plasmon, is looked for only where the plasmon lies under 5 eV.", "At 633 nm, depending on the polarisation, the reflectance runs from 60 to 64%, a contrast of 4 points.", "The absorption of a small sphere of it in water has no strong, clear peak between 0.5 and 5 eV, but rises to 98 μm² per μm³ by 5 eV. The sphere's plasmon needs ε₁ near −3.5 and a small ε₂.", "From 0.3 eV, the lowest energy that is looked at, to 1.65 eV, ε₁ is negative for one polarisation and positive for another. But to count as hyperbolic it has to be larger in size than ε₂ in both, and no such range is 0.05 eV wide. Within that stretch it comes nearest at 0.76 eV, where ε is −25 + 64i at 17° from a and 12 + 52i at 34° from c."]}, "run_times": {"this_property": ["r²SCAN single point with independent-particle optics (11 atoms, 200 k-points, 100-point k-mesh for the optics, 244 bands, k·p interpolation between the k-points): 63 s on 16 vCPUs (AMD EPYC)."]}}